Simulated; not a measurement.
{"material": "amorphous As₂₇Si₁₀Ge₉Se₅₄", "nominal_atomic_percent": {"As": 27.0, "Ge": 9.0, "Se": 54.0, "Si": 10.0}, "how_its_cells_were_made": "A learned potential (a NEP) cooled 6 melts of about 100 atoms (starting temperature 1200 K) at 0.7 K/ps, under 0.3 GPa, and another, PET-MAD, annealed them. VASP, in r²SCAN+rVV10 without spin, then relaxed each glass's atoms and volume at 0 K. The melts were cooled under a load, which was chosen to bring six trial glasses near their measured densities. So fast a quench leaves more disorder than a real glass has, and the composition may really crystallise or unmix.", "cell": "Number 6 of 6. One cell's values scatter about the glass's.", "atoms_in_the_cell": {"As": 28, "Ge": 9, "Se": 55, "Si": 10}, "structure": {"method": "A learned potential's quench, last relaxed in r²SCAN+rVV10 by our DFT code.", "cubic_cell_side_angstrom": 14.342, "positions_angstrom": {"As": [[13.46, 0.26, 12.88], [5.43, 9.77, 8.14], [14.05, 12.43, 13.82], [6.64, 9.44, 5.95], [3.88, 14.32, 4.93], [7.9, 10.03, 14.27], [5.04, 5.03, 6.32], [13.97, 5.87, 0.84], [14.09, 7.59, 12.24], [10.8, 8.43, 2.44], [7.67, 11.64, 5.59], [5.85, 9.18, 11.21], [12.14, 6.99, 13.82], [10.99, 14.2, 12.72], [4.75, 11.4, 11.75], [0.42, 3.69, 12.36], [10.96, 2.26, 12.08], [5.26, 13.91, 0.85], [5.89, 8.72, 13.63], [10.99, 9.29, 4.76], [13.02, 13.83, 7.45], [7.31, 0.21, 3.29], [3.55, 11.79, 5.17], [8.74, 2.1, 11.02], [1.24, 5.89, 13.28], [8.13, 10.18, 10.94], [5.72, 10.94, 4.24], [5.48, 1.65, 2.33]], "Ge": [[9.3, 0.21, 9.51], [10.82, 2.96, 8.48], [6.45, 12.99, 7.22], [8.94, 3.29, 2.24], [8.69, 6.36, 13.41], [5.4, 5.08, 11.77], [0.94, 3.31, 2.66], [3.01, 6.47, 3.34], [6.29, 2.61, 0.18]], "Se": [[2.17, 0.74, 6.46], [3.3, 8.16, 1.67], [13.77, 8.77, 7.4], [2.96, 5.03, 7.55], [10.86, 5.59, 12.42], [8.66, 2.87, 14.28], [10.83, 10.58, 1.33], [12.78, 10.86, 4.51], [3.32, 8.63, 7.98], [6.16, 6.26, 8.12], [5.52, 0.86, 13.14], [3.44, 0.17, 10.36], [2.93, 4.45, 2.09], [7.4, 6.2, 11.25], [7.91, 11.84, 12.69], [13.42, 13.06, 1.7], [14.18, 13.66, 10.78], [0.24, 3.57, 4.89], [0.05, 9.42, 1.37], [13.56, 6.35, 10.26], [12.46, 10.02, 10.36], [5.21, 3.04, 10.59], [2.06, 13.15, 13.76], [10.36, 7.57, 8.5], [12.39, 2.39, 10.15], [4.95, 6.83, 4.67], [2.34, 2.5, 13.28], [10.81, 13.1, 10.6], [8.45, 8.0, 2.89], [7.06, 4.53, 3.05], [7.56, 13.28, 1.26], [10.04, 0.95, 7.37], [13.6, 3.48, 1.0], [9.38, 1.39, 3.54], [0.52, 12.21, 7.82], [13.08, 0.02, 5.06], [9.34, 8.84, 12.68], [3.59, 6.52, 11.06], [1.04, 6.93, 4.55], [2.71, 11.84, 2.72], [7.28, 13.27, 9.42], [5.67, 0.72, 6.38], [1.42, 0.99, 2.73], [11.97, 7.06, 5.0], [1.75, 9.16, 4.88], [11.42, 12.01, 7.42], [10.64, 4.87, 2.73], [1.43, 3.51, 10.13], [8.92, 3.9, 9.47], [12.08, 4.39, 7.08], [4.42, 11.94, 7.87], [5.36, 4.81, 14.12], [4.38, 10.57, 13.99], [8.67, 5.57, 5.97], [2.52, 11.03, 10.77]], "Si": [[3.07, 2.31, 11.14], [1.93, 9.72, 2.68], [4.02, 6.6, 8.81], [0.62, 1.28, 4.86], [8.82, 5.87, 3.69], [1.96, 13.14, 11.45], [13.17, 10.77, 8.28], [10.74, 6.2, 6.71], [12.53, 8.06, 9.18], [12.89, 10.93, 2.24]]}}, "density": {"method": "The volume that VASP's r²SCAN+rVV10 gave after the learned potential's quench.", "known_error": "It was about 4% under the measured density in 32 chalcogenide glasses and films.", "g_per_cm3": 4.15}, "thermal_conductivity": {"method": "Calculated by the harmonic theory of Allen and Feldman, in r²SCAN+rVV10 without spin, by our plane-wave PAW DFT code. That relaxed the cell's atoms again at its volume, to 0.003 eV/Å, and found its force constants by perturbation theory, at 300 eV and Γ. They were interpolated to 4×4×4 wavevectors, with the long-ranged forces of the Born charges. A mode's diffusivity sums its couplings to the others by the heat flux, and we gave that sum's delta function a Gaussian's standard deviation of 0.45 meV, which is four spacings of the lower half of the modes. The modes have Bose–Einstein statistics, and the structure is frozen at every temperature. Anharmonicity, the long free paths of sound waves, any electrons' heat and a film's interfaces are left out.", "known_error": "It usually reads low, and it failed its check on changes. For about 35 chalcogenide glasses and films at room temperature, it gave a median of about 0.75 of the measured value, and 0.6 to 1.15 for eight in ten. Most bulk selenides read about 0.7, as did Ge₂Sb₂Te₅, the best-measured film, while one laboratory's films and two Te-rich glasses mostly read high. It followed the changes among bulk Ge–Ga–Se glasses, but among like tellurides it did worse than assuming none. Other temperatures are unchecked, and many such glasses soften or crystallise below 600 K.", "at_300_k_w_per_m_k": 0.142, "along_x_y_and_z_at_300_k_w_per_m_k": [0.126, 0.158, 0.143], "by_temperature_w_per_m_k": {"100 K": 0.128, "150 K": 0.136, "200 K": 0.139, "250 K": 0.141, "300 K": 0.142, "400 K": 0.143, "500 K": 0.144, "600 K": 0.144}}, "dielectric_response": {"method": "Perturbation theory in r²SCAN+rVV10 by our DFT code, on one shifted k-point, with the ions' part from the harmonic modes at Γ. One soft mode can dominate that part in a cell.", "known_error": "These weren't checked against measurements, and defect levels in a quenched cell's gap can inflate them. In 99 chalcogenide cells the electronic constant was a median 6% above that of a method in VASP, and the static one 9%.", "electronic_dielectric_constant": 6.86, "static_dielectric_constant": 8.91, "mean_born_charges_e": {"As": 0.72, "Ge": 2.3, "Se": -1.19, "Si": 2.46}}, "run_times": ["r²SCAN+rVV10 relaxation, perturbation theory with a field and Allen–Feldman sums in our DFT code (102 atoms): 1,103 s on 16 vCPUs (AMD EPYC)."]}